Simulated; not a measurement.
{"formula": "LiH2I", "space_group": "Cmcm", "property": "refractive index and optical absorption", "method": {"name": "r²SCAN+rVV10 by independent particles, moved to HSE06's gap, without excitons, local fields, phonons or spin–orbit coupling", "program": "dft", "known_error": "In our tests on 54 crystals with direct gaps over 1.2 eV, it missed the refractive index measured below the gap by 3% on average, while Abbe numbers were about a quarter too high, and absorption near the edge was often only half the measured."}, "notes": ["Local fields would lower the index and the absorption most for light polarised perpendicular to its layers. In our tests on four layered semiconductors, that index less the one within the layers was 0.2 to 0.6 too high, so a large birefringence may be half the real one, and a small one many times too small or of the wrong sign. If p, d or f levels of I form a band edge, spin–orbit coupling mixes them, which can shrink the spread between polarisations.", "The onsets rest on HSE06's gap, which is too narrow in such halides, and leave out excitons, which lower a real edge and so take back part of that error. In our tests on five, that gap lay from 1.5 eV under the measured edge of absorption to 0.3 above it.", "Coordinates of k are in the reciprocal axes of the conventional cell.", "The remaining notes are on the crystal's structure and ground state.", "The gap in r²SCAN+rVV10 is typically 20 to 30% too narrow, by our tests.", "With spin–orbit coupling a gap in r²SCAN+rVV10 is usually too narrow, so it needn't be nearer the real one than the gap without."], "caution": "Some of these results are doubtful; see the notes after them.", "values": {"refractive_index_at_long_wavelengths": 1.73, "electronic_permittivity": 3.0, "refractive_index_at_589_nm": 1.77, "refractive_index_at_589_nm_by_polarisation": {"along a": 1.77, "along b": 1.73, "along c": 1.8}, "birefringence_at_long_wavelengths": 0.068, "birefringence_at_589_nm": 0.073, "abbe_number": 30, "onset_of_direct_absorption_at_1_per_μm_eV": 6.32, "onset_above_band_gap_eV": 0.24, "onset_of_direct_absorption_at_10_per_μm_eV": 6.45, "direct_absorption_at_589_nm_per_μm": 0, "efficiency_of_an_ideal_solar_cell_0.5_μm_thick_by_direct_absorption_percent": 0.0}, "structure": {"cell": {"a": 4.666, "b": 13.619, "c": 4.976}, "sites": [["Li", "4c", 0, 0.2396, 0.25], ["H", "8f", 0, 0.4379, 0.6751], ["I", "4c", 0, 0.852, 0.25]], "relaxed_in": "r²SCAN+rVV10", "starting_structure": "a calculated one from the Alexandria database"}, "ground_state": {"method": "r²SCAN+rVV10", "program": "dft", "energy_above_hull_meV_per_atom": 22, "magnetic_order": "none"}, "notes_on_the_results": {"notes": ["Every transition is moved up by 0.50 eV, which makes the least direct gap 6.30 eV, as in HSE06. The band gap in HSE06 is 6.08 eV, and without phonons nothing is absorbed between the two.", "The transition across r²SCAN+rVV10's least direct gap, at a point near k = (0, 1, 0.34), is allowed: its Kane energy 2|p|²/m is 1.29 eV, as a mean over polarisations (0.00 along a, 3.9 along b and 0.00 along c). Another strong transition lies only 0.13 eV higher, and isn't counted.", "Some polarisation reaches 1 per μm at 6.30 eV, and at 6.39 eV all of them do, a spread of 0.09 eV. By axis, it is first reached at 6.38 eV along a, 6.30 eV along b and 6.39 eV along c.", "Up to 13 eV, the mean ε₂, smoothed by 0.1 eV, has peaks of 6.8 at 7.9 eV, 8.0 at 8.6 eV and 2.5 at 11.4 eV.", "Spin–orbit coupling, which is left out, narrows the least direct gap by 0.26 eV, and may move the onsets by as much."]}, "run_times": {"this_property": ["HSE06 single point with band energies (8 atoms, 36 k-points, bands at 9 k-points): 10 s on 16 vCPUs (Intel Xeon).", "r²SCAN+rVV10 single point with independent-particle optics (8 atoms, 120 k-points, 60-point k-mesh for the optics, 56 bands, k·p interpolation between the k-points): 25 s on 4 vCPUs (Intel Xeon).", "r²SCAN+rVV10 single point with independent-particle optics (8 atoms, 120 k-points, 1 k-point for the optics, 21 empty bands): 12 s on 4 vCPUs (Intel Xeon).", "Together these used 5.1 vCPU-minutes."]}}